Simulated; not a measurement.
{"formula": "ScCrRh4Ga2", "space_group": "P4/mmm", "property": "electric field gradients and quadrupole couplings", "method": {"name": "r²SCAN", "program": "dft", "known_error": "In our tests on 74 crystals, none a known magnet or with a U, 83 quadrupole couplings lay typically 10% from the measured ones, but small ones can be far off, and in four salts with nearly degenerate d orbitals Fe's Mössbauer splittings were mostly 1.6 to 3 times too large."}, "notes": ["The gradients are for atoms at rest. Vzz is the tensor's principal value of largest size. A coupling is the size of eQVzz/h, for the isotope's tabulated quadrupole moment Q (Stone, IAEA, INDC(NDS)-0833, 2021). A site's number counts its element's sites in the structure's order.", "The remaining notes are on the crystal's structure and ground state.", "r²SCAN can give a metal moments that are too large, or that the real one lacks, and can choose the wrong order."], "caution": "Some of these results are doubtful; see the notes after them.", "values": {"sites": {"Sc": {"Vzz_1e21_V_per_m2": -0.04, "asymmetry": 0.16, "isotope": "45Sc", "quadrupole_coupling_size_MHz": 0.222, "highest_NQR_line_MHz": 0.047}, "Cr": {"Vzz_1e21_V_per_m2": 1.04, "asymmetry": 0.34, "isotope": "53Cr", "quadrupole_coupling_size_MHz": 3.78, "highest_NQR_line_MHz": 1.93}, "Rh": {"Vzz_1e21_V_per_m2": -0.61, "asymmetry": 0.59}, "Ga1": {"Vzz_1e21_V_per_m2": -0.92, "asymmetry": 0.11, "Vzz_axis": "along c", "isotope": "69Ga", "quadrupole_coupling_size_MHz": 3.81, "highest_NQR_line_MHz": 1.91}, "Ga2": {"Vzz_1e21_V_per_m2": 0.85, "asymmetry": 0.22, "Vzz_axis": "along c", "isotope": "69Ga", "quadrupole_coupling_size_MHz": 3.52, "highest_NQR_line_MHz": 1.77}}}, "structure": {"cell": {"a": 4.318, "c": 6.088}, "sites": [["Sc", "1a", 0, 0, 0], ["Cr", "1d", 0.5, 0.5, 0.5], ["Rh", "4i", 0, 0.5, 0.2595], ["Ga", "1b", 0, 0, 0.5], ["Ga", "1c", 0.5, 0.5, 0]], "relaxed_in": "r²SCAN", "starting_structure": "a calculated one from the Open Quantum Materials Database"}, "ground_state": {"method": "r²SCAN", "program": "dft", "energy_above_hull_meV_per_atom": 0, "magnetic_order": "antiferromagnetic"}, "notes_on_the_results": {"notes": ["By Löwdin's projections, Ga1's p orbital along the axis of Vzz holds 0.80 electrons, and the two across it 0.80 each on average; Ga2's p orbital along the axis of Vzz holds 0.82 electrons, and the two across it 0.82 each on average. These counts move charge from anions to cations, so they compare only between sites with like neighbours, and to about 0.03 electron. In our tests an imbalance of under 0.2 electron followed the gradient poorly.", "At Sc, Cr and Rh, a coarser mesh of k-points may change the gradient by up to a quarter, or by 0.04 × 10²¹ V/m² where it is small.", "The gradients are those of the magnetic state, whose order, uneven filling of the orbitals or slight distortion can give a site a gradient or an asymmetry that the structure's symmetry forbids. Where it makes a site's atoms differ, the largest is given. Vzz runs from −0.61 to +0.45 at Rh. An NQR line leaves out the hyperfine field of that order, which would split it."]}, "run_times": {"this_property": ["r²SCAN single point with electric field gradients, 2 runs (16 atoms, spin-polarised): 29 s (384 k-points) and 57 s (864 k-points) on 16 vCPUs (AMD EPYC).", "r²SCAN single point (16 atoms, 384 k-points, spin-polarised): 39 s on 16 vCPUs (AMD EPYC).", "Together these used 33 vCPU-minutes."]}}